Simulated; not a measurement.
{"material": "Co(0001) on N-ended MoN(11−20) (δ-MoN structure)", "family": "metal films on ceramics with which they would react", "design": {"metal": "Co(0001)", "substrate": "MoN(11-20):N"}, "interface": "Co(0001) on N-ended MoN(11−20) (δ-MoN structure)", "metal_structure": "hcp", "model": "A clean film on a clean face, at 0 K. It is strained to a common cell with at least six of its atoms to a layer, and never to a smaller one or a multiple of that, even where the two lattices match, so it usually meets the face at many different sites. The work of adhesion is the work to part them, or twice the metal's surface energy if that is less. The contact angle follows from it by the Young–Dupré equation.", "method": "r²SCAN+rVV10 with PAW at 450 eV, in the DFT code. The learned potential PET-MAD searched for the face's reconstruction and the film's placing, and DFT relaxed the lowest that it found, with the ceramic's lower half held and the film's outer layers rigid. There is no dipole correction. Each material's crystal and surface energy, and an insulator's band edges, were calculated once beforehand, and aren't among this design's timed runs.", "check_against_measurements": {"summary": "This method failed its check. On 45 pairs that would react, changes in the work of adhesion were 1.3 J/m² from those of liquid drops, mostly read at second hand, where 0.45 was allowed and predicting none gives 0.94. Under half of the large changes had the right sign. The drops' works were divided by 0.78, for temperature. A real drop lies on the products of its reaction, while this film lies on the unreacted crystal. The angle was not scored, and the height and any barrier are unchecked.", "properties": {}}, "warnings": ["This face's ending names its highest atoms, or an ionic crystal's highest cation, which needn't make up its whole outer plane.", "The pair was screened for reactions by a potential with no spin, which can miss this metal's."], "work_of_adhesion_J_per_m2": 2.29, "work_to_part_J_per_m2": 2.29, "work_to_part_before_sides_relax_J_per_m2": 3.48, "work_to_part_by_PET_MAD_J_per_m2": 2.75, "given_back_as_sides_relax_J_per_m2": {"film": 0.55, "ceramic": 0.63}, "contact_angle_degrees": 96, "metal_surface_energy_J_per_m2": 2.55, "ceramic_surface_energy_mean_of_both_faces_J_per_m2": 2.89, "first_layer_above_highest_ceramic_atom_angstrom": 0.98, "first_layer_to_nearest_ceramic_atom": {"Co–Mo": {"least_angstrom": 2.55, "mean_angstrom": 2.79, "film_atoms": 21, "film_atoms_near_the_least": 16, "near_means_within_angstrom": 0.35}, "Co–N": {"least_angstrom": 1.85, "mean_angstrom": 2.0, "film_atoms": 21, "film_atoms_near_the_least": 19, "near_means_within_angstrom": 0.35}}, "in_the_top_angstrom_of_a_cell_of_the_bare_face": "2 N", "area_angstrom2": 111.6, "film_principal_strains": [0.0135, -0.003], "angle_as_laid_between_film_shortest_in_plane_bond_and_face_shortest_repeat_degrees": 11.1, "k_mesh": [3, 3, 1], "crystals": ["MoN is indexed in P63mc, with a = 5.723 Å, c = 5.630 Å, as DFT relaxed it. It started from the Crystallography Open Database's entry 1532798, which PET-MAD relaxed first."], "structure_relaxed_by_PET_MAD": {"cell_angstrom": [[0.0, 11.26, 0.0], [-9.913, 5.63, 0.0], [0.0, 0.0, 26.074]], "elements": ["Mo", "Mo", "Mo", "Mo", "N", "N", "N", "N", "N", "N", "N", "N", "Mo", "Mo", "Mo", "Mo", "Mo", "Mo", "N", "N", "N", "N", "N", "N", "Mo", "Mo", "Mo", "Mo", "N", "N", "Mo", "Mo", "Mo", "Mo", "Mo", "Mo", "N", "N", "N", "N", "N", "N", "N", "N", "Mo", "Mo", "Mo", "Mo", "N", "N", "N", "N", "N", "N", "Mo", "Mo", "Mo", "Mo", "Mo", "Mo", "Mo", "Mo", "N", "N", "Mo", "Mo", "Mo", "Mo", "N", "N", "N", "N", "N", "N", "N", "N", "Mo", "Mo", "Mo", "Mo", "N", "N", "N", "N", "Mo", "Mo", "N", "N", "Mo", "Mo", "Mo", "Mo", "Mo", "Mo", "N", "N", "Co", "Co", "Co", "Co", "Co", "Co", "Co", "Co", "Co", "Co", "Co", "Co", "Co", "Co", "Co", "Co", "Co", "Co", "Co", "Co", "Co", "Co", "Co", "Co", "Co", "Co", "Co", "Co", "Co", "Co", "Co", "Co", "Co", "Co", "Co", "Co", "Co", "Co", "Co", "Co", "Co", "Co", "Co", "Co", "Co", "Co", "Co", "Co", "Co", "Co", "Co", "Co", "Co", "Co", "Co", "Co", "Co", "Co", "Co", "Co", "Co", "Co", "Co", "Co", "Co", "Co", "Co", "Co", "Co", "Co", "Co", "Co", "Co", "Co", "Co", "Co", "Co", "Co", "Co", "Co", "Co", "Co", "Co", "Co"], "positions_angstrom": [[-7.449, 13.976, 12.52], [-7.572, 8.451, 12.521], [-2.44, 11.154, 12.42], [-2.393, 5.601, 12.508], [-3.978, 4.344, 12.521], [-4.079, 9.853, 12.527], [-5.746, 12.681, 12.552], [-5.935, 7.187, 12.536], [-2.239, 1.316, 13.732], [-2.695, 7.175, 13.766], [-6.62, 15.401, 13.724], [-8.309, 9.967, 13.651], [-7.414, 11.375, 12.509], [-7.306, 5.63, 12.479], [-2.512, 2.855, 12.455], [-2.453, 8.538, 12.374], [-4.819, 2.833, 11.171], [-4.849, 8.454, 11.152], [-6.587, 4.118, 11.109], [-6.637, 9.764, 11.18], [-3.288, 12.569, 11.134], [-3.28, 6.955, 11.135], [-9.106, 12.678, 12.449], [-8.966, 6.932, 12.554], [-9.933, 11.266, 11.152], [-9.835, 5.72, 11.146], [-0.027, 2.803, 11.181], [-0.003, 8.47, 11.219], [-0.916, 4.176, 12.502], [-0.804, 9.973, 12.437], [-5.075, 11.264, 11.178], [-5.051, 5.662, 11.161], [-2.564, 2.823, 9.732], [-2.569, 8.456, 9.703], [-7.342, 11.274, 9.76], [-7.331, 5.636, 9.747], [-9.125, 15.507, 9.773], [-9.134, 9.876, 9.769], [-0.792, 1.445, 9.736], [-0.779, 7.087, 9.767], [-5.787, 12.726, 9.737], [-5.806, 7.091, 9.718], [-4.108, 4.294, 9.73], [-4.121, 9.902, 9.708], [-2.41, 11.269, 9.601], [-2.41, 5.639, 9.601], [-7.503, 14.084, 9.601], [-7.503, 8.454, 9.601], [-1.652, 4.091, 8.288], [-1.652, 9.72, 8.288], [-8.261, 12.536, 8.288], [-8.261, 6.906, 8.288], [-3.305, 12.714, 8.288], [-3.305, 7.084, 8.288], [-9.777, 14.084, 8.288], [-9.777, 8.454, 8.288], [-4.957, 5.61, 8.288], [-4.957, 11.239, 8.288], [-4.957, 14.054, 8.288], [-4.957, 8.424, 8.288], [-0.136, 11.269, 8.288], [-0.136, 5.639, 8.288], [-6.608, 4.269, 8.288], [-6.608, 9.899, 8.288], [-7.465, 14.074, 6.882], [-7.465, 8.444, 6.882], [-2.449, 11.259, 6.88], [-2.449, 5.629, 6.88], [-4.073, 4.258, 6.889], [-4.073, 9.887, 6.889], [-5.841, 12.702, 6.888], [-5.841, 7.072, 6.888], [-0.862, 1.497, 6.86], [-0.862, 7.127, 6.86], [-9.052, 15.571, 6.861], [-9.052, 9.941, 6.861], [-7.399, 11.273, 6.649], [-7.399, 5.643, 6.649], [-2.515, 2.829, 6.65], [-2.515, 8.459, 6.65], [-6.488, 4.157, 5.532], [-6.488, 9.786, 5.532], [-8.37, 12.6, 5.5], [-8.37, 6.97, 5.5], [-4.842, 2.771, 5.676], [-4.842, 8.401, 5.676], [-3.426, 12.601, 5.532], [-3.426, 6.971, 5.532], [-0.164, 5.536, 5.665], [-0.164, 11.166, 5.665], [-9.75, 8.351, 5.664], [-9.75, 13.98, 5.664], [-5.072, 11.216, 5.676], [-5.072, 5.586, 5.676], [-1.544, 4.157, 5.5], [-1.544, 9.787, 5.5], [-0.835, 1.509, 14.784], [-1.223, 3.937, 14.459], [-3.72, 4.535, 14.464], [-6.0, 5.419, 14.817], [-8.618, 6.364, 14.508], [-1.617, 6.229, 14.828], [-4.12, 6.986, 14.791], [-6.285, 7.684, 14.46], [-8.87, 8.661, 14.788], [-2.22, 8.65, 14.849], [-4.504, 9.566, 14.403], [-6.781, 10.113, 14.654], [-9.251, 11.076, 14.747], [-2.776, 11.1, 14.847], [-5.254, 11.982, 14.301], [-7.453, 12.703, 14.791], [0.248, 7.725, 14.121], [-3.367, 2.236, 14.808], [-5.598, 14.29, 14.749], [-8.112, 15.166, 14.694], [-0.477, 10.191, 14.297], [-9.325, 7.342, 16.673], [0.055, 4.146, 16.656], [-2.278, 4.885, 16.618], [-4.604, 5.714, 16.671], [-7.013, 6.564, 16.598], [-0.298, 6.572, 16.652], [-2.723, 7.324, 16.731], [-5.119, 8.176, 16.573], [-7.416, 8.924, 16.661], [-0.771, 8.972, 16.595], [-3.224, 9.736, 16.657], [-5.514, 10.561, 16.565], [-7.902, 11.328, 16.68], [-1.296, 11.36, 16.667], [-3.718, 12.161, 16.703], [-6.017, 12.936, 16.631], [-8.426, 13.802, 16.632], [-1.792, 2.546, 16.66], [-4.186, 3.35, 16.652], [-6.547, 4.116, 16.71], [-8.916, 16.242, 16.585], [-0.836, 1.451, 18.57], [-1.308, 3.864, 18.57], [-3.668, 4.668, 18.57], [-6.028, 5.472, 18.57], [-8.389, 6.277, 18.57], [-1.78, 6.277, 18.57], [-4.14, 7.081, 18.57], [-6.5, 7.885, 18.57], [-8.861, 8.689, 18.57], [-2.252, 8.689, 18.57], [-4.612, 9.494, 18.57], [-6.972, 10.298, 18.57], [-9.333, 11.102, 18.57], [-2.724, 11.102, 18.57], [-5.084, 11.906, 18.57], [-7.444, 12.711, 18.57], [0.108, 7.885, 18.57], [-3.196, 2.255, 18.57], [-5.556, 14.319, 18.57], [-7.916, 15.124, 18.57], [-0.364, 10.298, 18.57], [-9.333, 7.349, 20.574], [0.109, 4.132, 20.574], [-2.252, 4.936, 20.574], [-4.612, 5.74, 20.574], [-6.972, 6.545, 20.574], [-0.364, 6.545, 20.574], [-2.724, 7.349, 20.574], [-5.084, 8.153, 20.574], [-7.444, 8.958, 20.574], [-0.836, 8.958, 20.574], [-3.196, 9.762, 20.574], [-5.556, 10.566, 20.574], [-7.916, 11.37, 20.574], [-1.308, 11.37, 20.574], [-3.668, 12.174, 20.574], [-6.028, 12.979, 20.574], [-8.388, 13.783, 20.574], [-1.78, 2.523, 20.574], [-4.14, 3.328, 20.574], [-6.5, 4.132, 20.574], [-8.861, 16.196, 20.574]]}, "structure_relaxed_by_DFT": {"cell_angstrom": [[0.0, 11.26, 0.0], [-9.913, 5.63, 0.0], [0.0, 0.0, 26.074]], "elements": ["Mo", "Mo", "Mo", "Mo", "N", "N", "N", "N", "N", "N", "N", "N", "Mo", "Mo", "Mo", "Mo", "Mo", "Mo", "N", "N", "N", "N", "N", "N", "Mo", "Mo", "Mo", "Mo", "N", "N", "Mo", "Mo", "Mo", "Mo", "Mo", "Mo", "N", "N", "N", "N", "N", "N", "N", "N", "Mo", "Mo", "Mo", "Mo", "N", "N", "N", "N", "N", "N", "Mo", "Mo", "Mo", "Mo", "Mo", "Mo", "Mo", "Mo", "N", "N", "Mo", "Mo", "Mo", "Mo", "N", "N", "N", "N", "N", "N", "N", "N", "Mo", "Mo", "Mo", "Mo", "N", "N", "N", "N", "Mo", "Mo", "N", "N", "Mo", "Mo", "Mo", "Mo", "Mo", "Mo", "N", "N", "Co", "Co", "Co", "Co", "Co", "Co", "Co", "Co", "Co", "Co", "Co", "Co", "Co", "Co", "Co", "Co", "Co", "Co", "Co", "Co", "Co", "Co", "Co", "Co", "Co", "Co", "Co", "Co", "Co", "Co", "Co", "Co", "Co", "Co", "Co", "Co", "Co", "Co", "Co", "Co", "Co", "Co", "Co", "Co", "Co", "Co", "Co", "Co", "Co", "Co", "Co", "Co", "Co", "Co", "Co", "Co", "Co", "Co", "Co", "Co", "Co", "Co", "Co", "Co", "Co", "Co", "Co", "Co", "Co", "Co", "Co", "Co", "Co", "Co", "Co", "Co", "Co", "Co", "Co", "Co", "Co", "Co", "Co", "Co"], "positions_angstrom": [[-7.449, 13.959, 12.506], [-7.547, 8.406, 12.483], [-2.354, 11.158, 12.371], [-2.414, 5.578, 12.509], [-3.991, 4.321, 12.535], [-4.052, 9.918, 12.508], [-5.755, 12.677, 12.593], [-5.903, 7.15, 12.579], [-2.428, 1.261, 13.732], [-2.556, 7.113, 13.764], [-6.672, 15.385, 13.71], [-8.26, 9.863, 13.637], [-7.397, 11.327, 12.537], [-7.288, 5.634, 12.513], [-2.548, 2.834, 12.497], [-2.55, 8.518, 12.415], [-4.837, 2.844, 11.158], [-4.849, 8.469, 11.164], [-6.613, 4.119, 11.119], [-6.64, 9.76, 11.191], [-3.289, 12.573, 11.121], [-3.28, 6.948, 11.138], [-9.096, 12.671, 12.512], [-8.974, 6.928, 12.566], [-9.927, 11.28, 11.149], [-9.803, 5.717, 11.17], [-0.077, 2.846, 11.161], [0.004, 8.438, 11.17], [-0.939, 4.132, 12.55], [-0.825, 9.868, 12.421], [-5.079, 11.292, 11.175], [-5.053, 5.659, 11.146], [-2.583, 2.822, 9.748], [-2.577, 8.461, 9.736], [-7.338, 11.281, 9.782], [-7.316, 5.636, 9.757], [-9.123, 15.533, 9.754], [-9.139, 9.893, 9.773], [-0.778, 1.452, 9.746], [-0.772, 7.086, 9.758], [-5.788, 12.725, 9.74], [-5.792, 7.1, 9.738], [-4.117, 4.29, 9.738], [-4.138, 9.903, 9.721], [-2.41, 11.269, 9.601], [-2.41, 5.639, 9.601], [-7.503, 14.084, 9.601], [-7.503, 8.454, 9.601], [-1.652, 4.091, 8.288], [-1.652, 9.72, 8.288], [-8.261, 12.536, 8.288], [-8.261, 6.906, 8.288], [-3.305, 12.714, 8.288], [-3.305, 7.084, 8.288], [-9.777, 14.084, 8.288], [-9.777, 8.454, 8.288], [-4.957, 5.61, 8.288], [-4.957, 11.239, 8.288], [-4.957, 14.054, 8.288], [-4.957, 8.424, 8.288], [-0.136, 11.269, 8.288], [-0.136, 5.639, 8.288], [-6.608, 4.269, 8.288], [-6.608, 9.899, 8.288], [-7.465, 14.074, 6.882], [-7.465, 8.444, 6.882], [-2.449, 11.259, 6.88], [-2.449, 5.629, 6.88], [-4.073, 4.258, 6.889], [-4.073, 9.887, 6.889], [-5.841, 12.702, 6.888], [-5.841, 7.072, 6.888], [-0.862, 1.497, 6.86], [-0.862, 7.127, 6.86], [-9.052, 15.571, 6.861], [-9.052, 9.941, 6.861], [-7.399, 11.273, 6.649], [-7.399, 5.643, 6.649], [-2.515, 2.829, 6.65], [-2.515, 8.459, 6.65], [-6.488, 4.157, 5.532], [-6.488, 9.786, 5.532], [-8.37, 12.6, 5.5], [-8.37, 6.97, 5.5], [-4.842, 2.771, 5.676], [-4.842, 8.401, 5.676], [-3.426, 12.601, 5.532], [-3.426, 6.971, 5.532], [-0.164, 5.536, 5.665], [-0.164, 11.166, 5.665], [-9.75, 8.351, 5.664], [-9.75, 13.98, 5.664], [-5.072, 11.216, 5.676], [-5.072, 5.586, 5.676], [-1.544, 4.157, 5.5], [-1.544, 9.787, 5.5], [-0.899, 1.405, 14.827], [-1.216, 3.872, 14.543], [-3.712, 4.514, 14.544], [-6.03, 5.4, 14.947], [-8.582, 6.276, 14.668], [-1.58, 6.136, 14.991], [-4.064, 6.948, 14.854], [-6.294, 7.671, 14.58], [-8.813, 8.583, 14.927], [-2.159, 8.596, 14.98], [-4.455, 9.484, 14.38], [-6.741, 10.053, 14.799], [-9.181, 11.008, 14.857], [-2.83, 11.047, 14.967], [-5.232, 11.935, 14.361], [-7.418, 12.61, 14.929], [0.29, 7.676, 14.291], [-3.341, 2.24, 15.01], [-5.625, 14.261, 14.88], [-8.132, 15.094, 14.84], [-0.521, 10.146, 14.358], [-9.364, 7.306, 16.817], [0.065, 4.089, 16.761], [-2.283, 4.829, 16.747], [-4.604, 5.684, 16.781], [-7.018, 6.535, 16.726], [-0.27, 6.53, 16.803], [-2.702, 7.263, 16.875], [-5.09, 8.121, 16.684], [-7.412, 8.891, 16.793], [-0.725, 8.916, 16.726], [-3.205, 9.654, 16.818], [-5.457, 10.525, 16.685], [-7.862, 11.271, 16.827], [-1.288, 11.271, 16.757], [-3.69, 12.129, 16.854], [-5.977, 12.89, 16.779], [-8.372, 13.718, 16.766], [-1.769, 2.491, 16.785], [-4.19, 3.344, 16.82], [-6.549, 4.076, 16.838], [-8.886, 16.204, 16.732], [-0.815, 1.399, 18.814], [-1.287, 3.812, 18.814], [-3.647, 4.616, 18.814], [-6.008, 5.421, 18.814], [-8.368, 6.225, 18.814], [-1.759, 6.225, 18.814], [-4.119, 7.029, 18.814], [-6.48, 7.834, 18.814], [-8.84, 8.638, 18.814], [-2.231, 8.638, 18.814], [-4.591, 9.442, 18.814], [-6.952, 10.246, 18.814], [-9.312, 11.051, 18.814], [-2.703, 11.051, 18.814], [-5.063, 11.855, 18.814], [-7.424, 12.659, 18.814], [0.129, 7.834, 18.814], [-3.175, 2.204, 18.814], [-5.535, 14.268, 18.814], [-7.896, 15.072, 18.814], [-0.343, 10.246, 18.814], [-9.312, 7.297, 20.818], [0.129, 4.08, 20.818], [-2.231, 4.884, 20.818], [-4.591, 5.689, 20.818], [-6.952, 6.493, 20.818], [-0.343, 6.493, 20.818], [-2.703, 7.297, 20.818], [-5.063, 8.102, 20.818], [-7.424, 8.906, 20.818], [-0.815, 8.906, 20.818], [-3.175, 9.71, 20.818], [-5.535, 10.514, 20.818], [-7.896, 11.319, 20.818], [-1.287, 11.319, 20.818], [-3.647, 12.123, 20.818], [-6.007, 12.927, 20.818], [-8.368, 13.731, 20.818], [-1.759, 2.472, 20.818], [-4.119, 3.276, 20.818], [-6.48, 4.08, 20.818], [-8.84, 16.144, 20.818]]}, "notes_on_the_results": {"warnings": ["By PET-MAD's energies of known phases, these two would react, by 0.05 eV an atom. This is their contact before any new phase has grown."]}, "run_times": ["search of a film's placings with PET-MAD (180 atoms): 323 s on 16 vCPUs (AMD EPYC).", "r²SCAN+rVV10 relaxation of a slab (180 atoms): 4,268 s on 60 vCPUs (AMD EPYC).", "r²SCAN+rVV10 relaxation of a slab, 5 runs (84 to 96 atoms): 237 to 4,852 s each on 16 vCPUs (AMD EPYC, Intel Xeon)."]}